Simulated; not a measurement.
{"formula": "TmAlGe", "space_group": "Cmcm", "property": "Seebeck coefficient against doping and temperature", "of": {"carriers": "holes"}, "method": {"name": "Boltzmann equation at a constant relaxation time, on HSE06's bands without spin–orbit coupling, as our own script fitted them to its levels and r²SCAN's", "program": "Our DFT code and BoltzTraP2 26.3.1", "known_error": "In our tests on five undoped semimetals at 300 K, it had the wrong sign in two, and missed the measured coefficients by 8 to 79 μV/K, while it gave another, Fe₂VAl, a false gap of about 1 eV. In later tests with our DFT code on ScAs and WSi₂, whose bands overlap by over 1 eV, it had the right signs, and missed their small coefficients by up to 7 μV/K. Our only test on a doped crystal whose bands overlap by over 0.1 eV in r²SCAN was Cu₃SbSe₄, which is really a semiconductor, and there it missed measured coefficients by up to 370 μV/K. Those tests were with spin–orbit coupling."}, "notes": ["Each mass is that of one parabolic band with as many holes and the same conductivity or Seebeck coefficient. Those are of the holes alone, and count the undoped crystal's own among them.", "The values without an axis are for grains of all orientations side by side.", "While one sign of carrier conducts, the coefficient depends on how the relaxation time changes with energy, and not on its length. The second set of values has scattering in proportion to the density of states, which in doped crystals missed measurements by more, nearly always falling short, and sometimes had the wrong sign. Among undoped semimetals it had the measured sign in CoSi, NbP, NbAs, TaAs and ScAs, but on r²SCAN's bands not in Fe₂VAl.", "Doping only moves the Fermi level in the static crystal's bands, which is crude at 10²¹ per cm³. Phonon drag and polarons are left out, and whether the crystal can be so doped or so heated isn't calculated.", "The remaining notes are on the crystal's structure and ground state.", "Tm is calculated as trivalent, with its 4f electrons held in the core, so their moment and levels are left out. Its PAW file is pslibrary's, regenerated with an added f projector that was set by agreement with VASP."], "caution": "Some of these results are doubtful; see the notes after them.", "structure": {"cell": {"a": 4.004, "b": 10.286, "c": 5.67}, "sites": [["Tm", "4c", 0, 0.3108, 0.25], ["Al", "4a", 0, 0, 0], ["Ge", "4c", 0, 0.6081, 0.25]], "relaxed_in": "r²SCAN", "starting_structure": "a calculated one from the Materials Project"}, "values": {"seebeck_coefficient_microvolt_per_K": null}, "ground_state": {"method": "r²SCAN", "program": "our DFT code", "energy_above_hull_meV_per_atom": 0, "magnetic_order_without_4f_moments": "none"}, "notes_on_the_results": {"notes": ["The interpolation misses further points by about 13 meV, which is more than our check allows. So the figures are only a guide, and aren't counted as this crystal's values.", "The bands are r²SCAN's, corrected by a fit to HSE06's own levels at 90 k-points. Near the edges the fit misses a point that is left out of it by about 8 meV, on average.", "The bands have an overlap of 2.25 eV, against an overlap of 1.94 eV in r²SCAN. A narrow gap or an overlap can change much with the method, and these results with it. The 4f electrons of Tm are held in the core. That leaves out their moments, which would scatter the carriers, and their levels, which may lie in the gap and trap them.", "Within 0.3 eV of their top, the valence bands have maxima at a point near k = (0, 0.81, 0.17) (4 valleys). Here k is in the reciprocal axes of the conventional cell. Valleys with a barrier of under 15 meV between them count as one.", "These bands leave out spin–orbit coupling, which our DFT code can't give with the PAW files that we made to hold 4f in the core. It would change the coefficient wherever it splits or moves a band's edge. In VASP's r²SCAN, the bands have an overlap of 1.91 eV with it, and an overlap of 1.85 eV without.", "BoltzTraP2 interpolated the bands from 851 k-points that symmetry leaves distinct, and misses further points in and around the overlap by about 13 meV.", "If the real crystal has a gap, even HSE06 may leave it too narrow or closed, since the structure was relaxed without one, which can move the bonds that set it.", "The undoped crystal's own electrons and holes change the coefficient by 10 μV/K or more up to 10²⁰ per cm³ at 300 K, up to 10²¹ at 600 K and up to 10²¹ at 900 K, and the second set's often at heavier doping and lower temperature too. Those values hang on the overlap, and on giving electrons and holes the same relaxation time.", "The undoped values hang on the overlap, and the coefficient above all on the assumption that electrons and holes have the same relaxation time. At 300 K the two sets disagree even in its sign, so the bands alone don't settle it.", "The highest power factor is sought among the dopings of 10¹⁷ to 10²¹ per cm³ that give the coefficient the carriers' own sign, and leave the Fermi level within 0.5 eV of the overlap. At 300, 600 and 900 K its coefficient is under 100 μV/K in size, so the carriers' own conduction of heat would leave a poor thermoelectric."]}, "run_times": {"this_property": ["Our DFT code, r²SCAN single point with band energies, 7 runs (6 atoms, 400 k-points): from 13 s (bands at 19 k-points) to 28 s (bands at 255 k-points) on 4 vCPUs (Intel Xeon), summing to 2.4 min.", "Our DFT code, r²SCAN single point with band energies (6 atoms, 400 k-points, bands at 288 k-points): 12 s on 16 vCPUs (Intel Xeon).", "Gaussian-process model of a hybrid's correction to the bands, 4 runs: 2 to 3 s each on 4 vCPUs (AMD EPYC), summing to 9 s.", "Our DFT code, HSE06 single point with band energies, 3 runs (6 atoms, 72 k-points, light settings): from 76 s to 3.0 min (both of those: bands at 20 k-points) on 16 vCPUs, summing to 6.2 min.", "BoltzTraP2, band interpolation and Boltzmann transport (6 atoms, 11 bands, 851 irreducible k-points): 56 s on 4 vCPUs (AMD EPYC).", "BoltzTraP2, band interpolation and search for valleys (6 atoms, 11 bands, 851 irreducible k-points): 41 s on 4 vCPUs (AMD EPYC).", "Together these used 2.0 vCPU-hours."]}}